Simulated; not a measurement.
{"formula": "Cs2KTe3", "space_group": "Cmcm", "property": "electric field gradients and quadrupole couplings", "method": {"name": "r²SCAN+rVV10", "program": "dft", "known_error": "In our tests on 74 crystals, 83 quadrupole couplings of various elements lay typically 10% from the measured ones, and within 25% four times in five, though small ones can be far off."}, "notes": ["The gradients are for atoms at rest. Vzz is the tensor's principal value of largest size. A coupling is the size of eQVzz/h, for the isotope's tabulated quadrupole moment Q (Stone, IAEA, INDC(NDS)-0833, 2021). A site's number counts its element's sites in the structure's order.", "Spin–orbit coupling is left out, which can move the gradients at and beside Te. In our tests it moved some heavy elements' by next to nothing, and Bi's in Bi₂Se₃ by over half."], "caution": "Some of these results are doubtful; see the notes after them.", "values": {"sites": {"Cs": {"Vzz_1e21_V_per_m2": -4.67, "asymmetry": 0.84, "isotope": "133Cs", "quadrupole_coupling_size_MHz": 0.387, "highest_NQR_line_MHz": 0.077}, "K": {"Vzz_1e21_V_per_m2": -1.27, "asymmetry": 0.88, "Vzz_axis": "along a", "isotope": "39K", "quadrupole_coupling_size_MHz": 1.85, "highest_NQR_line_MHz": 1.04}, "Te1": {"Vzz_1e21_V_per_m2": 77.6, "asymmetry": 0.31}, "Te2": {"Vzz_1e21_V_per_m2": 77.9, "asymmetry": 0.02}}}, "structure": {"cell": {"a": 17.331, "b": 10.816, "c": 6.07}, "sites": [["Cs", "8g", 0.1668, 0.1728, 0.25], ["K", "4c", 0, 0.6338, 0.25], ["Te", "4c", 0, 0.957, 0.25], ["Te", "8e", 0.3393, 0, 0]], "relaxed_in": "r²SCAN+rVV10", "starting_structure": "a calculated one from the Alexandria database"}, "ground_state": {"method": "r²SCAN+rVV10", "program": "dft", "energy_above_hull_meV_per_atom": 79, "magnetic_order": "none"}, "notes_on_the_results": {"notes": ["At K, a coarser mesh of k-points changes the gradient by 6%.", "At Cs, Te1 and Te2, a coarser mesh of k-points may change the gradient by up to a quarter, or by 0.04 × 10²¹ V/m² where it is small.", "Where the asymmetry is near 1, Vzz's sign and axis say little.", "The remaining notes are on the crystal's structure and ground state.", "Spin–orbit coupling takes the ground state's density of states at the Fermi level from 0.31 to 0.14 per eV per atom."]}, "run_times": {"this_property": ["r²SCAN+rVV10 single point with electric field gradients, 2 runs (12 atoms): 18 s (150 k-points) and 32 s (336 k-points) on 16 vCPUs (Intel Xeon)."]}}